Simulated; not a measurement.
{"formula": "Sr4Pd3Ga", "space_group": "Pmm2", "property": "Bader charges", "method": {"name": "r²SCAN, with Bader's analysis of the density", "program": "our DFT code", "known_error": "In our tests on over 100 crystals, our DFT code's and VASP's mean charges of an element differed by 0.01 e in the median, and by about 0.3 e at most, in perchlorates, where our DFT code's match a calculation with all the electrons."}, "notes": ["A Bader charge is not an oxidation state: in a salt it's usually smaller, and in an alloy it also counts how the atoms share the space.", "Our own script averages the atoms' charges, and gives any maximum of the density on a bond between two like atoms of a non-metal or metalloid to those atoms.", "Electrons between the atoms, as in an electride, count as an atom's unless the density has a maximum there."], "values": {"mean_charges_e": {"Sr": 1.29, "Pd": -1.43, "Ga": -0.89}, "mean_basin_volumes_Å3": {"Sr": 22.0, "Pd": 35.7, "Ga": 33.4}}, "structure": {"cell": {"a": 4.389, "b": 4.483, "c": 11.61}, "sites": [["Sr", "1a", 0, 0, 0], ["Sr", "1b", 0, 0.5, 0.2976], ["Sr", "1c", 0.5, 0, 0.5145], ["Sr", "1d", 0.5, 0.5, 0.7776], ["Pd", "1a", 0, 0, 0.7183], ["Pd", "1b", 0, 0.5, 0.5735], ["Pd", "1c", 0.5, 0, 0.1976], ["Ga", "1d", 0.5, 0.5, 0.0943]], "relaxed_in": "r²SCAN", "starting_structure": "a calculated one from the Alexandria database"}, "ground_state": {"method": "r²SCAN", "program": "our DFT code", "energy_above_hull_meV_per_atom": 33, "magnetic_order": "none"}, "run_times": {"this_property": ["Our DFT code, r²SCAN single point with Bader charges (8 atoms, 384 k-points): 54 s on 4 vCPUs (AMD EPYC)."]}}